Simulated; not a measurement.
{"formula": "KScNpCl6", "space_group": "C2/c", "property": "orbital make-up of the electronic states", "method": {"name": "r²SCAN+U (U = 1 eV on Np), with Löwdin's projections of the states", "program": "dft", "known_error": "We haven't tested it with a U on an f shell, and without a U another choice of orbitals often changes a share by 10 to 60% of itself, and typically moves a centre by 0.1 eV, or by 0.3 for an early metal's d and 0.7 for a metal's p."}, "notes": ["The DFT code projects the states on free atoms' orbitals, made orthogonal by Löwdin's method, and our own script averages over energy, so counts and shares are approximate.", "A shell's centre is the mean energy of the middle 80% of its filled states, over all its element's atoms, and its marks are the means around their 10% and 90% points. Its count includes its share of the bonds, so a formally empty shell has one too.", "Energies are from the valence-band top, and states are counted down to −12 eV, or −17 for K 3p, Sc 3d, Np 6d and Cl 3p. A shell may have gaps between its marks, so its centre is a mean and needn't be a level. Weight in a distant band can pull a mark far out, and the centre too.", "The U lowers the filled states of the shell that it acts on and raises the empty ones, so these figures depend on its size.", "In reality the 5f states of Np are much changed by spin–orbit coupling and by correlation, which are left out, so their figures are only a rough guide.", "The shares of the highest filled and the lowest empty state are means over any states that are degenerate with them. Those within 0.3 eV can differ, since a flatter band nearby can outweigh that state.", "The rest of the states lies in shells that aren't named, such as most elements' outer s, or in no orbital, as between the atoms. Most metals' empty p shells aren't projected on, so their neighbours' counts and shares take in part of that weight.", "The d shells of Sc and Np are wide enough to take in part of the neighbours' states, so their weight in the filled states can be too high.", "The remaining notes are on the crystal's structure and ground state.", "The ground state's moments on neptunium are the spins alone, without the orbital moments that spin–orbit coupling brings. The real moments on neptunium, and their order, may be quite different, or they may vanish.", "r²SCAN+U can choose the wrong magnetic order, or give one to a crystal that really has none."], "caution": "The crystal's structure or ground state is in some doubt; see the notes after the results.", "values": {"filled_shells": {"K 3p": {"electrons_per_atom": 5.9, "centre_eV": -15.36, "lower_mark_eV": -15.4, "upper_mark_eV": -15.3}, "Sc 3d": {"electrons_per_atom": 1.5, "centre_eV": -3.43, "lower_mark_eV": -6.2, "upper_mark_eV": -0.1}, "Np 6d": {"electrons_per_atom": 1.3, "centre_eV": -5.69, "lower_mark_eV": -6.5, "upper_mark_eV": -2.0}, "Np 5f": {"electrons_per_atom": 4.3, "centre_eV": -2.07, "lower_mark_eV": -3.4, "upper_mark_eV": -1.9}, "Cl 3p": {"electrons_per_atom": 5.5, "centre_eV": -5.47, "lower_mark_eV": -6.4, "upper_mark_eV": -4.7}}, "shares_within_0.3_eV_of_the_valence_band_top_percent": {"Sc 3d": 63, "Np 6d": 15, "Np 5f": 11, "Cl 3p": 7, "the rest": 4}, "shares_within_0.3_eV_of_the_conduction_band_bottom_percent": {"Sc 3d": 43, "Np 5f": 41, "Np 6d": 8, "Cl 3p": 5, "the rest": 4}, "shares_of_the_highest_filled_state_percent": {"Sc 3d": 65, "Np 5f": 14, "Np 6d": 11, "Cl 3p": 7, "the rest": 3}, "shares_of_the_lowest_empty_state_percent": {"Sc 3d": 42, "Np 5f": 42, "Np 6d": 7, "Cl 3p": 4, "the rest": 5}, "other_spins_edge_below_the_valence_band_top_eV": 4.51, "other_spins_edge_above_the_conduction_band_bottom_eV": 0.48, "top_and_bottom_have_opposite_spins": false}, "structure": {"cell": {"a": 7.019, "b": 11.507, "c": 13.951, "beta": 91.16}, "sites": [["K", "4a", 0, 0, 0], ["Sc", "4e", 0, 0.3437, 0.25], ["Np", "4e", 0, 0.6547, 0.25], ["Cl", "8f", 0.1447, 0.4872, 0.1316], ["Cl", "8f", 0.1629, 0.1822, 0.1459], ["Cl", "8f", 0.1993, 0.1748, 0.6442]], "relaxed_in": "r²SCAN+U (U = 1 eV on Np)", "starting_structure": "a calculated one from the Alexandria database"}, "ground_state": {"method": "r²SCAN+U", "program": "dft", "energy_above_hull_meV_per_atom": 51, "magnetic_order": "ferromagnetic", "kind_of_order_is_decided_in_this_method": false}, "notes_on_the_results": {"notes": ["The highest energy at which K 3p holds most of the states is −15.30 eV, and the next band begins 8.45 eV above that.", "The remaining notes are on the crystal's structure and ground state.", "The crystal's relaxation began in space group P-31c with 18 atoms in the primitive cell, and didn't keep that symmetry.", "The magnetic order is undecided, since the lowest states are too close to rank with confidence.", "The electrons with a U may settle in several states, and this is the lowest that a search found in this cell. An order of f orbitals can distort a crystal far more here than it really does.", "The crystal has moments on Sc, which has no U, and in our tests on such compounds the gap in r²SCAN+U was typically a third of HSE06's."]}, "run_times": {"this_property": ["r²SCAN+U single point with density of states (18 atoms, 75 k-points, 400-point k-mesh for the density of states, spin-polarised): 4.4 min on 16 vCPUs (Intel Xeon)."]}}